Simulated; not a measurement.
{"formula": "Ni2Pd2SnSi", "space_group": "P4mm", "property": "band gap", "method": {"name": "HSE06, without phonons or spin–orbit coupling", "program": "dft", "known_error": "In our tests HSE06 closed several narrow gaps, of up to 0.3 eV, and an optical one of 0.75 eV. A zero can also be false where the real crystal has a lower symmetry."}, "structure": {"cell": {"a": 3.623, "c": 6.515}, "sites": [["Ni", "2c", 0.5, 0, 0], ["Pd", "1a", 0, 0, 0.3147], ["Pd", "1b", 0.5, 0.5, 0.5716], ["Sn", "1a", 0, 0, 0.7242], ["Si", "1b", 0.5, 0.5, 0.211]], "relaxed_in": "r²SCAN", "starting_structure": "a calculated one from the Open Quantum Materials Database"}, "values": {"band_gap_eV": 0.0, "band_gap_with_spin_orbit_eV": null}, "ground_state": {"method": "r²SCAN", "program": "dft", "energy_above_hull_meV_per_atom": 69, "band_gap_eV": 0.0, "band_gap_with_spin_orbit_eV": 0.0, "magnetic_order": "none"}, "notes_on_the_results": {"notes": ["HSE06 with spin–orbit coupling wasn't run, since so plain a metal would have no gap with it either."]}, "run_times": {"this_property": ["HSE06 single point with band energies (6 atoms, 216 k-points, bands at 6 k-points): 21 s on 16 vCPUs (AMD EPYC)."]}}